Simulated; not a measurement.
{"step": "SiIN(C(CH3)(NCH3))(CH3)* → Me-amd* + SiI*", "abbreviations": {"Me-amd": "N,N'-dimethylacetamidinate, C4H9N2"}, "face": "CoSi(100)", "about": "Part of a network of reactions for the thermal atomic layer deposition of CoSi on itself. The slab was cut from the crystal at rev-vdW-DF2's lattice (a = 4.419 Å), and is 7.5 Å thick, with its lowest 50% of atoms held and Co and Si outermost. In rev-vdW-DF2 it had the lowest surface energy, by only 1 to 3%, of 29 endings of 6 low-index faces that aren't polar, each in its smallest cell, at chemical potentials midway between those of the film's equilibria with its two neighbouring solids. In rev-vdW-DF2's tests of this slab with Cl, CO and an adatom, a finer k-mesh than the energies' moved an energy of adsorption by up to 0.008 eV (0.5%), a wider cell (where the site was the same) by 0.005 eV (0.3%), and more held layers by 0.01 eV (0.7%), where the percentages are of those energies' mean size. The clean slab has no moment in rev-vdW-DF2, but r²SCAN+rVV10 has a magnetic state that is 20 meV an atom lower, which isn't used.", "method": "Plane-wave PAW DFT in our DFT code. rev-vdW-DF2 made the structures and vibrations, from starts that learned potentials proposed, and r²SCAN+rVV10, optB88-vdW and RPBE are single points on those structures. optB88-vdW is close kin to rev-vdW-DF2, so their agreement shows little, and RPBE has no dispersion, so it binds large fragments too weakly. A star marks what is adsorbed. Each fragment is alone in its cell on a clean face, where a film that grows is crowded and rough. Energies are electronic, with no zero-point energy unless they say so. The slab is Co48Si48, with its lowest 48 atoms held, in a cell of 1.17 nm² by 25 Å, with a dipole correction. Its k-mesh is 2×2 shifted for structures and 3×3 for energies, which are extrapolated from a Gaussian smearing of 0.2 eV. Each energy had a search for lower electronic states. rev-vdW-DF2's also tested for a magnet, and the other methods have spin only where it found one. Wavenumbers are with the slab held still, so by the reduced mass the stretch of a bond to one of its atoms is too low, by up to about half where that atom is much the lighter. Reactants and products are each at their lowest found, and apart, from runs that aren't among those timed here. Atoms count as bonded within 1.22 times the sum of their covalent radii plus 0.1 Å, and hollows of different stacking aren't told apart.", "search": "The learned potential PET-MAD began 18 scans and 40 guesses with the bonds half made, and refined the lowest, which it also tried at 24 other places. Another learned potential climbed from 32 copies of the lowest tops. DFT tried 2 of the lowest paths, and a lower one may exist. Moves between sites and conformers are taken to be faster than the step. One calculator jumped between all these structures, which is the likely cause of any warning on its trajectory's energy.", "known_errors": ["Against 15 barriers of small molecules on Ru, Rh, Ir and NiAl, derived from measurements (three are those of functionals that match molecular beams, one of them RPBE), the mean absolute error was 0.41 eV (46% of the mean size) in rev-vdW-DF2, 0.50 (55%) in r²SCAN+rVV10, 0.35 (39%) in optB88-vdW and 0.16 (18%) in RPBE. On average rev-vdW-DF2 put the 7 from the gas 0.56 eV (77%) too low, the 5 splittings on the surface 0.29 eV (31%) too low and the 3 recombinations 0.28 eV (22%) too high. In rev-vdW-DF2, 29 differences between them of over 0.2 eV (0.87 on average) were 58% off, and 86% had the right sign. So rev-vdW-DF2 missed our pass mark (0.2 eV and 25%, with differences under 50% off and 85% right in sign). RPBE met it. Trends between faces are barely tested. No measured case had a halogen, a precursor or a large ligand, or was on Mo or a silicide.", "A random 162 steps were searched again on PET-MAD alone, about three times as hard and from another seed. In rev-vdW-DF2 its top was over 0.1 eV lower (about 14% of a typical barrier) in 24, and that much higher in 11. Only 10 of the lower ones were converged saddles that lead to the products, and those were at most 0.5 eV lower.", "As a test of the program alone, VASP made r²SCAN+rVV10 single points on the same structures for 1099 steps of smaller fragments without spin. Its barriers differed from our DFT code's by a mean 0.004 eV (0.6% of their mean size), and by at most 0.03."], "outcome": "The top is a saddle that was converged on DFT's forces, with a negative curvature along its mode. DFT relaxations from its two sides gave the structures before and after it. Those could stop at 0.05 eV/Å, so either may be a shelf and no true minimum.", "top_above_the_reactants_eV": {"rev-vdW-DF2": 0.06, "r²SCAN+rVV10": 0.1, "optB88-vdW": 0.07, "RPBE": 0.31, "range": "0.25 eV, 185% of their mean size (0.04 eV without RPBE)"}, "reaction_energy_eV": {"rev-vdW-DF2": -0.5, "r²SCAN+rVV10": -0.46, "optB88-vdW": -0.51, "RPBE": -0.53, "range": "0.07 eV, 14% of their mean size (0.05 eV without RPBE)", "signs": "agree"}, "rates": {"about": "By transition-state theory, at kT/h over the highest in free energy of the top and the two sides, with no tunnelling, diffusion or count of equivalent paths. Where two fragments meet, a constant is per site, and is to be multiplied by both coverages. The adsorbate's atoms vibrate harmonically on a rigid slab, with imaginary modes and those under 50 cm⁻¹ raised to that, which understates the entropy of what is loosely bound.", "°C": [200, 300, 400], "forward": {"rev-vdW-DF2_zero_point_change_to_the_top_eV": -0.03, "rev-vdW-DF2_prefactor_over_the_top_at_300_°C_per_s": "1.2e+12", "log10_rate_constant_per_s": {"rev-vdW-DF2": [11.8, 11.9, 11.9], "r²SCAN+rVV10": [11.3, 11.5, 11.6], "optB88-vdW": [11.6, 11.7, 11.8], "RPBE": [9.2, 9.7, 10.1], "range": [2.6, 2.2, 1.8], "range_without_RPBE": [0.5, 0.4, 0.3]}}, "backward": {"rev-vdW-DF2_zero_point_change_to_the_top_eV": -0.01, "rev-vdW-DF2_prefactor_over_the_top_at_300_°C_per_s": "6.2e+11", "log10_rate_constant_per_s": {"rev-vdW-DF2": [6.0, 7.0, 7.7], "r²SCAN+rVV10": [5.9, 6.9, 7.6], "optB88-vdW": [5.7, 6.7, 7.5], "RPBE": [2.9, 4.5, 5.6], "range": [3.1, 2.5, 2.1], "range_without_RPBE": [0.3, 0.3, 0.2]}}}, "in_rev-vdW-DF2": {"apart": {"SiIN(C(CH3)(NCH3))(CH3)*": "N to 1 Co; Si to 2 Co and 2 Si; I to 1 Co and 1 Si", "Me-amd*": "N to 1 Co; N to 1 Si", "SiI*": "Si to 2 Co and 3 Si; I to 1 Co"}, "along_the_path": {"before": {"eV_against_the_top_on_the_structures_mesh": 0.0, "parting_N11–Si16_Å": 2.12, "bonded": "N to 1 Co; N to 1 Si; Si to 2 Co and 3 Si; I to 1 Co"}, "top": {"eV_against_the_top_on_the_structures_mesh": 0.0, "parting_N11–Si16_Å": 2.25, "bonded": "N to 1 Co; N to 1 Si; Si to 2 Co and 3 Si; I to 1 Co"}, "after": {"eV_against_the_top_on_the_structures_mesh": -0.11, "parting_N11–Si16_Å": 3.07, "bonded": "N to 1 Co; N to 1 Si; Si to 2 Co and 1 Si; I to 1 Co"}}, "at_the_top": {"bonds_to_the_slab_Å": {"N5–Co(s)": [1.94], "N11–Si(s)": [1.94], "Si16–Co(s)": [2.27, 2.28], "Si16–Si(s)": [2.56, 2.9, 2.91], "I17–Co(s)": [2.63]}, "own_bonds_Å": {"C1–N5": 1.47, "N5–C6": 1.3, "C6–C7": 1.5, "C6–N11": 1.41, "N11–C12": 1.49, "N11–Si16": 2.25, "Si16–I17": 2.85}, "bader_charge_e": -0.41, "bader_charges_e": {"C1": 0.3, "N5": -1.1, "C6": 0.95, "C7": 0.02, "N11": -1.35, "C12": 0.28, "Si16": 0.6, "I17": -0.35}, "work_function_eV": {"clean": 4.79, "with_it": 3.77}, "d_band_centre_of_the_bonded_atoms_when_clean_eV": -1.12, "largest_move_of_a_slab_atom_Å": 0.2, "wavenumbers_cm-1": "26i 43 53 80 95 122 140 156 188 197 208 211 241 251 263 299 355 364 405 540 568 616 792 945 996 1004 1071 1083 1094 1105 1131 1254 1353 1378 1390 1407 1417 1417 1435 1442 1453 1562 2918 2921 2943 2983 2991 3014 3020 3032 3048", "structure_Å": "C1 0.00 0.00 2.72; H2 -1.06 0.03 3.03; H3 0.64 0.10 3.61; H4 0.17 0.86 2.06; N5 0.30 -1.23 1.98; C6 0.47 -2.32 2.67; C7 0.23 -2.41 4.15; H8 -0.56 -1.72 4.46; H9 -0.07 -3.43 4.42; H10 1.14 -2.16 4.72; N11 0.86 -3.49 1.99; C12 1.89 -4.25 2.74; H13 1.51 -4.64 3.69; H14 2.76 -3.59 2.93; H15 2.22 -5.10 2.13; Si16 -0.94 -4.68 1.34; I17 -0.08 -7.08 2.64; Co(s) 0.25 -1.19 0.04; Si(s) 1.31 -3.30 0.11; Co(s) -0.30 -4.90 -0.82; Si(s) -1.34 -2.66 -0.70; Si(s) -1.95 -6.53 -0.12; Co(s) -2.77 -4.31 0.04; Co(s) 0.22 -7.42 0.05"}}, "run_times": ["a search for a fragment's poses with the learned potential PET-MAD (113 atoms): 1,129 s on 16 vCPUs (AMD EPYC).", "a search for a step's saddles with the learned potential PET-MAD (113 atoms): 1,504 s on 16 vCPUs (AMD EPYC).", "rev-vdW-DF2 search for a saddle and its ends in our DFT code, with the learned potential PET-MAD choosing the steps (113 atoms): 774 s on 16 vCPUs (Intel Xeon).", "rev-vdW-DF2 relaxation of a slab in our DFT code (96 atoms): 26 s on 16 vCPUs (AMD EPYC).", "rev-vdW-DF2 single point on a slab in our DFT code, with a search for lower electronic states, 3 runs (96 to 113 atoms): 18 to 764 s each on 16 vCPUs (AMD EPYC, Intel Xeon).", "r²SCAN+rVV10 single point on a slab in our DFT code, with a search for lower electronic states, 2 runs (96 to 113 atoms): 173 to 195 s each on 16 vCPUs (AMD EPYC, Intel Xeon).", "optB88-vdW single point on a slab in our DFT code, with a search for lower electronic states, 2 runs (96 to 113 atoms): 42 to 71 s each on 16 vCPUs (AMD EPYC).", "RPBE single point on a slab in our DFT code, with a search for lower electronic states, 2 runs (96 to 113 atoms): 36 to 196 s each on 16 vCPUs (AMD EPYC, Intel Xeon).", "searches for saddles and their ends with a learned potential, and not DFT (113 atoms): 31 s on one shared H100.", "rev-vdW-DF2 force constants of an adsorbate by finite differences in our DFT code, 3 runs (113 atoms): 599 to 1,023 s each on 16 vCPUs (AMD EPYC, Intel Xeon)."]}